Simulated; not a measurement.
{"material": "amorphous SiO₂/largely crystalline HfO₂ with an oxide layer of 75% Pb and 25% Sm", "family": "dipole layers between amorphous silica and largely crystalline hafnia", "design": {"dopant": "Pb", "codopant": "Sm", "share": 25}, "added_cations_1e14_per_cm2": {"Pb": 5.44, "Sm": 1.81}, "method": "Learned potentials made this structure. NEP89 quenched the two films, and PET-MAD relaxed them, and then, with every mass set to 25 u, melted the middle of the stack at 5000 K, held it at 3200 K for 4.5 ps, cooled it to 1400 K in 9 ps and then to 100 K, and relaxed it. r²SCAN in our DFT code at 500 eV (PAW, Γ point, dipole correction) then relaxed it for up to 12 steps, towards 0.12 eV/Å. Atoms tagged 0 stayed where the potentials put them, and those tagged 2 moved as one body. The undoped stacks' and crystalline oxides' values were calculated beforehand in our DFT code, with the same PAW files. A threshold shift is the vacuum step of a blank, which is the same stack with a layer of HfO₂, less this stack's. The learned potential is poor for open 4f shells, so it melted Y in place of Sm, and only the DFT relaxation tells the two apart. There Sm is trivalent, with its 4f electrons held in the core, so their levels are left out of the gap.", "check_against_measurements": "This method missed its check: for six elements, differences between mean shifts were 0.32 V off, where 0.25 was allowed and predicting no change gives 0.44. That supports a large change's direction, and not its size. The other quantities are unchecked. No measured shift was compared for Pb. No measured shift was compared for Sm.", "limits": "There is no silicon channel, gate metal or fixed charge, and the layer was put at the interface by hand. The potentials have no explicit long-range electrostatics. PET-MAD's energies favour large dipoles more than r²SCAN's do, so it probably exaggerates differences between layers. The slab's free faces can set its gap. The melt's height is fixed by an assumed volume for each oxide, which the added thickness mostly repeats.", "note": "This is one small glass. Its step scatters from glass to glass by 0.6 to 1.2 V, depending on the layer, so only the mean of many is a prediction. A state's shares are as our DFT code divides it among the atoms, and another division would give other shares.", "caution": "Some of these results are doubtful; see the notes after them.", "zero_of_the_shifts": "The blank only adds HfO₂ to HfO₂, which should shift nothing, yet its vacuum step lies 0.26 ± 0.05 V from that of the stack with no layer, for an unknown cause. So the zero of these shifts is unsure by about that much, and those from the blank were mostly more negative than the measured ones.", "threshold_shift_of_all_cells_V": {"mean": -0.701, "standard_error": 0.072, "cells": 126, "mean_from_the_stack_with_no_layer": -0.436}, "left_out_of_the_mean_because": "the gap was under 0.2 eV", "r2SCAN": {"vacuum_step_hafnia_less_silica_eV": -3.307, "slab_gap_eV": 0.029, "highest_filled_state_shares": {"Si": 0.04, "O": 0.96, "Hf": 0.0, "Pb": 0.0, "Sm": 0.0}, "lowest_empty_state_shares": {"Si": 0.01, "O": 0.36, "Hf": 0.02, "Pb": 0.61, "Sm": 0.0}, "threshold_shift_V": 1.455, "largest_force_left_eV_per_angstrom": 0.071, "dopants": {"Pb": {"effective_coordination_number": 3.41, "oxygen_bond_angstrom": 2.37, "share_of_its_oxygens_on_Si": 0.31, "share_of_its_oxygens_on_Hf": 0.75}, "Sm": {"effective_coordination_number": 4.75, "oxygen_bond_angstrom": 2.3, "share_of_its_oxygens_on_Si": 0.64, "share_of_its_oxygens_on_Hf": 0.45}}, "Si_O_Si_bridges": 42, "oxygens_on_one_Si": 12, "O_O_bonds": 0}, "structure_from_the_learned_potentials": {"cell_angstrom": [10.5, 10.5, 30.0], "elements": "Si Si Si O O O O O Si O O O O O O O O O Si O Si O O O Si O O O O O Si O Si O O Si Si O Si Si Si O O O Si O O O Si O O Si O Si Si O O O O O O O O Si O O O Si Si O Si Si Hf O O Hf Hf O Hf O O O O O O Hf O Hf O Hf Hf O O Hf Hf O O O O Hf O O Hf O O O O Hf Hf Hf O Hf O O O O O Hf O O O O O Hf O Hf Hf O Hf O O O Hf O Hf O O O O O Hf O O O Pb O O Sm Pb O Pb Pb Pb Pb O O O O O Sm O", "tags": "10100011001001011011010010101011010110001111011001101101000110010101100012212221222112122222121212221112112111221111212111212122111122222121112111111111111111111", "positions_angstrom": [[6.259, 0.129, 12.011], [5.356, 6.507, 6.085], [5.543, 1.579, 9.398], [4.18, 5.397, 5.924], [1.628, 4.806, 5.853], [1.114, 8.47, 8.02], [4.633, 2.507, 10.357], [6.662, 3.954, 11.087], [8.049, 5.33, 6.297], [6.78, 2.412, 8.75], [0.918, 3.949, 13.078], [6.089, 2.103, 6.233], [2.906, 4.525, 8.149], [4.306, 4.02, 12.339], [0.042, 10.028, 6.221], [9.023, 3.954, 12.116], [7.593, 0.771, 12.75], [6.75, 5.894, 5.492], [3.079, 5.561, 9.359], [6.369, 9.067, 12.413], [1.043, 8.726, 6.427], [5.452, 7.91, 10.05], [2.514, 9.02, 5.868], [9.442, 9.755, 8.553], [0.629, 0.25, 11.584], [4.476, 9.098, 7.772], [4.876, 0.717, 12.66], [7.927, 3.803, 6.806], [1.713, 9.031, 16.05], [8.487, 1.21, 7.002], [8.045, 4.801, 11.151], [2.19, 0.436, 12.043], [0.017, 8.71, 9.177], [3.969, 6.805, 12.595], [3.513, 2.834, 6.212], [3.332, 0.69, 13.149], [10.257, 2.992, 12.519], [0.571, 7.324, 5.767], [4.574, 1.642, 6.585], [4.758, 7.742, 8.606], [5.071, 3.923, 10.918], [3.168, 9.945, 14.182], [6.153, 0.43, 10.409], [10.12, 10.218, 12.797], [0.358, 5.767, 6.206], [0.124, 1.824, 11.412], [0.605, 9.563, 10.482], [5.62, 6.753, 7.668], [9.351, 6.058, 8.732], [1.933, 5.555, 10.467], [8.839, 4.926, 9.759], [4.083, 9.208, 6.191], [4.545, 5.196, 10.098], [4.378, 6.461, 14.155], [9.804, 0.37, 7.425], [9.776, 7.352, 9.63], [4.896, 7.964, 5.466], [0.142, 5.61, 7.827], [4.504, 1.344, 8.19], [9.662, 2.089, 13.806], [3.138, 2.186, 13.869], [0.369, 1.413, 8.129], [4.37, 0.25, 5.767], [4.187, 3.472, 13.835], [9.456, 5.36, 5.471], [1.517, 7.692, 13.667], [3.315, 7.041, 8.772], [2.409, 8.556, 14.664], [8.99, 0.58, 13.593], [8.207, 6.273, 7.618], [3.06, 4.377, 6.525], [7.349, 2.369, 7.214], [5.906, 7.267, 11.847], [9.834, 5.159, 24.478], [6.338, 7.966, 24.533], [8.082, 10.216, 20.495], [1.088, 9.117, 24.102], [9.836, 10.409, 24.479], [8.085, 3.866, 24.107], [4.961, 5.973, 18.638], [1.086, 7.647, 22.711], [1.084, 5.123, 22.52], [2.835, 5.159, 24.473], [9.755, 3.789, 20.624], [8.114, 3.47, 18.769], [2.836, 1.283, 23.003], [4.339, 3.32, 19.324], [8.088, 9.116, 24.106], [6.333, 2.716, 24.534], [6.335, 1.28, 23.008], [1.085, 3.867, 24.101], [8.084, 2.396, 22.72], [6.338, 0.986, 20.884], [2.837, 6.533, 23.003], [8.077, 4.971, 20.342], [4.594, 10.372, 22.521], [8.034, 6.461, 18.846], [2.837, 7.969, 24.529], [4.591, 5.123, 22.522], [4.586, 3.867, 24.104], [2.831, 5.769, 20.722], [0.659, 5.967, 18.626], [1.146, 9.95, 20.423], [8.087, 7.646, 22.717], [2.858, 2.367, 16.97], [3.669, 7.543, 15.167], [8.085, 5.12, 22.523], [6.213, 7.505, 18.826], [9.871, 7.462, 18.951], [2.821, 2.003, 18.977], [4.588, 7.647, 22.715], [9.834, 1.281, 23.006], [2.817, 8.938, 20.741], [9.861, 1.023, 20.864], [6.145, 2.12, 17.242], [6.47, 9.001, 20.202], [8.085, 10.371, 22.524], [6.389, 2.242, 19.266], [6.335, 5.157, 24.48], [9.667, 8.984, 20.334], [4.432, 8.692, 18.652], [9.345, 8.438, 17.258], [1.084, 10.372, 22.519], [9.841, 2.29, 19.226], [9.839, 7.968, 24.529], [4.492, 9.935, 20.41], [4.59, 9.117, 24.104], [1.084, 2.396, 22.712], [0.942, 5.008, 20.383], [6.425, 3.789, 20.61], [6.543, 8.436, 17.055], [9.828, 6.317, 20.838], [6.337, 6.53, 23.007], [4.586, 2.398, 22.714], [9.835, 6.532, 23.005], [6.336, 10.407, 24.482], [2.837, 10.41, 24.472], [6.324, 6.332, 20.841], [2.834, 2.719, 24.527], [7.592, 6.258, 11.682], [4.732, 5.029, 20.403], [2.816, 1.001, 20.814], [9.836, 2.718, 24.531], [8.137, 0.927, 18.913], [2.693, 7.323, 17.892], [3.553, 4.974, 14.456], [1.312, 3.326, 19.277], [1.884, 5.834, 12.505], [4.961, 10.143, 16.847], [5.463, 3.159, 14.713], [4.752, 3.892, 16.772], [7.992, 2.535, 16.009], [1.108, 3.321, 16.0], [8.012, 8.127, 15.435], [10.092, 2.015, 17.087], [1.053, 0.758, 18.821], [1.054, 8.701, 18.716], [4.595, 0.78, 18.876], [8.756, 0.035, 15.124], [0.154, 10.127, 17.02], [5.957, 6.542, 14.078]]}, "structure_after_r2SCAN": {"cell_angstrom": [10.5, 10.5, 30.0], "elements": "Si Si Si O O O O O Si O O O O O O O O O Si O Si O O O Si O O O O O Si O Si O O Si Si O Si Si Si O O O Si O O O Si O O Si O Si Si O O O O O O O O Si O O O Si Si O Si Si Hf O O Hf Hf O Hf O O O O O O Hf O Hf O Hf Hf O O Hf Hf O O O O Hf O O Hf O O O O Hf Hf Hf O Hf O O O O O Hf O O O O O Hf O Hf Hf O Hf O O O Hf O Hf O O O O O Hf O O O Pb O O Sm Pb O Pb Pb Pb Pb O O O O O Sm O", "tags": "10100011001001011011010010101011010110001111011001101101000110010101100012212221222112122222121212221112112111221111212111212122111122222121112111111111111111111", "positions_angstrom": [[6.099, 0.088, 12.046], [5.356, 6.507, 6.085], [5.519, 1.608, 9.401], [4.18, 5.397, 5.924], [1.628, 4.806, 5.853], [1.114, 8.47, 8.02], [4.566, 2.545, 10.328], [6.655, 3.903, 10.954], [8.049, 5.33, 6.297], [6.78, 2.412, 8.75], [0.781, 3.868, 13.1], [6.089, 2.103, 6.233], [2.906, 4.525, 8.149], [4.503, 4.003, 12.423], [0.042, 10.028, 6.221], [8.901, 3.992, 12.19], [7.412, 0.74, 12.805], [6.75, 5.894, 5.492], [3.05, 5.564, 9.356], [6.189, 9.013, 12.432], [1.043, 8.726, 6.427], [5.442, 7.948, 10.036], [2.514, 9.02, 5.868], [9.442, 9.755, 8.553], [0.502, 0.279, 11.532], [4.476, 9.098, 7.772], [4.712, 0.638, 12.731], [7.927, 3.803, 6.806], [1.474, 8.945, 16.149], [8.487, 1.21, 7.002], [7.971, 4.808, 11.147], [2.043, 0.527, 12.04], [0.017, 8.71, 9.177], [3.692, 6.902, 12.501], [3.513, 2.834, 6.212], [3.156, 0.735, 13.173], [10.097, 2.949, 12.539], [0.571, 7.324, 5.767], [4.574, 1.642, 6.585], [4.758, 7.742, 8.606], [5.06, 3.924, 10.918], [2.835, 10.04, 14.252], [6.044, 0.455, 10.461], [9.966, 10.214, 12.694], [0.358, 5.767, 6.206], [-0.069, 1.832, 11.387], [0.599, 9.549, 10.483], [5.62, 6.753, 7.668], [9.351, 6.058, 8.732], [1.86, 5.521, 10.408], [8.853, 4.968, 9.814], [4.083, 9.208, 6.191], [4.494, 5.247, 10.192], [4.05, 6.512, 14.048], [9.804, 0.37, 7.425], [9.788, 7.344, 9.642], [4.896, 7.964, 5.466], [0.142, 5.61, 7.827], [4.504, 1.344, 8.19], [9.504, 2.021, 13.835], [3.049, 2.243, 13.858], [0.369, 1.413, 8.129], [4.37, 0.25, 5.767], [3.979, 3.595, 13.857], [9.456, 5.36, 5.471], [1.18, 7.815, 13.678], [3.315, 7.041, 8.772], [2.108, 8.613, 14.675], [8.846, 0.493, 13.576], [8.207, 6.273, 7.618], [3.06, 4.377, 6.525], [7.349, 2.369, 7.214], [5.704, 7.227, 11.809], [8.974, 4.746, 24.472], [5.477, 7.553, 24.528], [7.231, 9.861, 20.474], [0.227, 8.704, 24.097], [8.976, 9.996, 24.474], [7.224, 3.454, 24.102], [4.185, 5.539, 18.572], [0.226, 7.234, 22.706], [0.224, 4.71, 22.514], [1.974, 4.746, 24.468], [8.905, 3.435, 20.629], [7.255, 3.134, 18.804], [1.976, 0.871, 22.998], [3.396, 2.984, 19.332], [7.228, 8.703, 24.101], [5.472, 2.304, 24.529], [5.475, 0.867, 23.003], [0.225, 3.454, 24.096], [7.223, 1.983, 22.715], [5.471, 0.606, 20.901], [1.976, 6.12, 22.998], [7.235, 4.608, 20.326], [3.734, 9.96, 22.516], [7.225, 6.097, 18.837], [1.976, 7.556, 24.524], [3.731, 4.711, 22.516], [3.726, 3.454, 24.099], [1.981, 5.424, 20.75], [-0.179, 5.55, 18.589], [0.316, 9.512, 20.426], [7.226, 7.233, 22.712], [1.836, 1.828, 16.989], [3.395, 7.602, 15.092], [7.225, 4.707, 22.518], [5.408, 7.123, 18.806], [9.072, 7.087, 18.851], [1.933, 1.578, 18.978], [3.728, 7.235, 22.71], [8.973, 0.868, 23.001], [2.011, 8.542, 20.761], [8.958, 0.639, 20.877], [5.167, 2.098, 17.295], [5.635, 8.625, 20.186], [7.225, 9.958, 22.519], [5.514, 1.913, 19.279], [5.475, 4.744, 24.475], [8.799, 8.619, 20.213], [3.613, 8.295, 18.622], [8.742, 8.028, 17.117], [0.224, 9.96, 22.514], [8.978, 1.931, 19.228], [8.979, 7.556, 24.524], [3.666, 9.552, 20.401], [3.729, 8.704, 24.099], [0.223, 1.983, 22.707], [0.098, 4.645, 20.362], [5.542, 3.431, 20.619], [5.872, 8.076, 17.119], [8.993, 5.954, 20.831], [5.477, 6.118, 23.002], [3.726, 1.985, 22.709], [8.975, 6.119, 23.0], [5.476, 9.994, 24.477], [1.977, 9.997, 24.467], [5.458, 5.965, 20.831], [1.974, 2.306, 24.522], [7.412, 6.224, 11.705], [3.86, 4.672, 20.384], [1.976, 0.574, 20.824], [8.976, 2.306, 24.526], [7.21, 0.599, 18.908], [1.905, 7.027, 17.754], [3.203, 5.059, 14.279], [0.484, 2.926, 19.364], [1.456, 5.911, 12.437], [4.259, 9.777, 16.846], [5.085, 3.442, 14.995], [3.583, 3.636, 16.882], [6.942, 2.504, 15.998], [0.163, 3.055, 16.063], [7.282, 7.968, 15.336], [9.305, 1.745, 17.193], [0.191, 0.352, 18.899], [0.32, 8.263, 18.741], [3.777, 0.425, 18.884], [8.673, -0.229, 15.008], [-0.469, 9.868, 16.878], [5.639, 6.512, 14.033]]}, "notes_on_the_results": {"known_limit": "Where our DFT code holds a lanthanide's 4f shell in the core, it uses pslibrary's PAW files with an added f projector. That projector was set by agreement with VASP, so a repeat in VASP isn't wholly independent. "}, "run_times": ["melt and quench of 2 cells with the learned potential PET-MAD, 64 runs (161 atoms): 2,015 to 6,331 s each on 4 vCPUs (AMD EPYC, Intel Xeon).", "r²SCAN relaxation in our DFT code, 127 runs (161 atoms): 126 to 974 s each on 16 vCPUs (AMD EPYC, Intel Xeon).", "HSE06 single point in our DFT code, 4 runs (161 atoms): 677 to 1,255 s each on 16 vCPUs (AMD EPYC, Intel Xeon)."]}